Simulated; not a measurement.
{"formula": "Li3CdSi", "space_group": "Cmcm", "property": "optical response and colour of a metal", "method": {"name": "r²SCAN", "program": "dft", "known_error": "In our tests on 21 metals, its reflectance near 633 nm missed the measured one by 4 percentage points in the median, but by 19 to 28 in copper, TiN and AuAl₂, and in an earlier test by 38 in VN."}, "notes": ["The spectrum is that of independent particles, without local fields or spin–orbit coupling. The free electrons' damping isn't calculated, but taken as 0.1 eV. The transitions between bands are smeared by 0.1 eV, and their lifetimes, which would smooth peaks and dips, are left out.", "A reflectance is a flat surface's at normal incidence, and the colour is that of its mirror reflection in daylight. They and ε are means over polarisations. The film is free-standing and has that mean ε, and the sunlight is AM1.5G. The sphere is far smaller than the wavelength, and a value for a range is a mean over photon energy. The dip is the lowest clear local minimum from 390 to 750 nm, and its place is only rough.", "The lowest plasmon is taken as the first energy at which ε₁ rises through zero with an ε₂ under 2, or under 5 if that zero is sharp. The strongest peak of energy loss can lie far higher. Over 8 eV ε₁ often grazes zero, so the plasmon can be many eV wide, and another zero could have counted. Its energy hasn't been tested against measurement."], "structure": {"cell": {"a": 4.436, "b": 15.8, "c": 4.509}, "sites": [["Li", "4c", 0, 0.0546, 0.25], ["Li", "4c", 0, 0.2506, 0.25], ["Li", "4c", 0, 0.6618, 0.25], ["Cd", "4c", 0, 0.4409, 0.25], ["Si", "4c", 0, 0.846, 0.25]], "relaxed_in": "r²SCAN", "starting_structure": "a calculated one from the Alexandria database"}, "values": {"unscreened_plasma_energy_of_free_electrons_eV": 4.12, "least_unscreened_plasma_energy_over_polarisations_eV": 3.43, "polarisation_of_plasmon_and_onset": "along a", "lowest_plasmon_eV": 11.32, "interband_onset_eV": null, "reflectance_percent": {"450 nm": 45, "550 nm": 36, "633 nm": 31, "650 nm": 29}, "permittivity_at_633_nm": {"ε1": 8.3, "ε2": 6.9}, "dip_in_reflectance": {"wavelength_nm": 680, "reflectance_percent": 27}, "interband_ε2": {"0.5 eV": 11, "0.75 eV": 13, "1 eV": 13, "1.25 eV": 13, "1.5 eV": 9.4, "2 eV": 7.3, "3 eV": 19, "5 eV": 5.9}, "colour_CIELAB": {"L*": 67, "a*": 0, "b*": -11, "C*": 11}, "sunlight_absorbed_by_an_opaque_piece_percent": 55, "daylight_through_a_10_nm_film_percent": 39, "width_of_hyperbolic_range_eV": 0.0, "absorption_of_a_small_sphere_in_water_um2_per_um3": {"400 to 700 nm": 9.0, "700 to 1350 nm": 11}, "mean_interband_ε2_from_800_to_2500_nm": 12}, "ground_state": {"method": "r²SCAN", "program": "dft", "energy_above_hull_meV_per_atom": 0, "magnetic_order": "none"}, "notes_on_the_results": {"notes": ["The free electrons' plasma energy is 4.12 eV (4.4 along a, 3.4 along b and 4.4 along c). The plasmon is given for light polarised along a, where the crystal conducts best. That polarisation's ε₁ first rises through zero at 0.94 eV, but with an ε₂ of 11 that is too damped to count as a plasmon. The lowest zero that is sharp, or has little loss, is the plasmon at 11.32 eV.", "Up to 8 eV, the mean ε₂ of the transitions between bands has local peaks of 14 at 1.1 eV and 20 at 3.6 eV. For light polarised along a, the ε₂ of the transitions between bands is already over 1 at 0.3 eV, the lowest energy that is looked at, so no onset is given. A clear window, in which it stays under 1 just above the plasmon, is looked for only where the plasmon lies under 5 eV.", "At 633 nm, depending on the polarisation, it reflects 34% along a, 34% along b and 24% along c, a contrast of 10 points.", "Between 0.5 and 5 eV, a small sphere of it in water absorbs with its most prominent peak at 1.64 eV, where its cross-section for each volume is 14 μm² per μm³ and ε is 1.9 + 9.1i for the polarisation that absorbs most. By 5 eV that cross-section has risen further, to 73. The sphere's plasmon needs ε₁ near −3.5 and a small ε₂.", "From 0.95 eV to 1.55 eV, ε₁ is negative for one polarisation and positive for another, and that is the widest of several such stretches. But to count as hyperbolic it has to be larger in size than ε₂ in both, and no such range is 0.05 eV wide. Within that stretch it comes nearest at 1.04 eV, where ε is 5.5 + 15i along a, −1.0 + 22i along b and −8.3 + 6.5i along c."]}, "run_times": {"this_property": ["r²SCAN single point with independent-particle optics (10 atoms, 400 k-points, 100-point k-mesh for the optics, 82 bands, k·p interpolation between the k-points): 1.7 min on 4 vCPUs (Intel Xeon)."]}}